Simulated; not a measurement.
{"fragment": "Sc(N(CH3)2)3", "formula": "ScC6H18N3", "covered_by": "C2H5*, 11 in the cell, or 5.4 a nm²", "face": "Al₃Sc(111)", "about": "Part of a network of reactions for the thermal atomic layer deposition of Al3Sc on itself. The slab was cut from the crystal at rev-vdW-DF2's lattice (a = 4.094 Å), and is 7.3 Å thick, with its lowest 50% of atoms held and Al and Sc outermost. In rev-vdW-DF2 it had the lowest surface energy of 9 endings of 5 low-index faces that aren't polar, each in its smallest cell, at chemical potentials midway between those of the film's equilibria with its two neighbouring solids. In rev-vdW-DF2's tests of this slab with Cl, CO and an adatom, a finer k-mesh than the energies' moved an energy of adsorption by up to 0.03 eV (2.3%), a wider cell (where the site was the same) by 0.04 eV (2.8%), and more held layers by 0.11 eV (7.6%), where the percentages are of those energies' mean size.", "method": "Plane-wave PAW DFT in our DFT code. rev-vdW-DF2 made the structures and vibrations, from starts that learned potentials proposed, and r²SCAN+rVV10, optB88-vdW and RPBE are single points on those structures. optB88-vdW is close kin to rev-vdW-DF2, so their agreement shows little. RPBE has no dispersion, so it binds large fragments too weakly, to the slab and to each other. A star marks what is adsorbed. Energies are electronic, with no zero-point energy unless they say so. PET-MAD ran with D3 dispersion. The slab is Al84Sc28, with its lowest 56 atoms held, in a cell of 2.03 nm² by 27.5 Å, with a dipole correction. Its k-mesh is 2×2 shifted for structures and 2×2 shifted for energies, which are extrapolated from a Gaussian smearing of 0.2 eV. Each energy had a search for lower electronic states. rev-vdW-DF2's also tested for a magnet, and the other methods have spin only where it found one. In a bond or a structure the slab's atoms are marked (s) and the layer's (l), and z is from the slab's highest atom under the layer alone. Atoms count as bonded within 1.22 times the sum of their covalent radii plus 0.1 Å, and hollows of different stacking aren't told apart. Wavenumbers are with the slab held still, so by the reduced mass the stretch of a bond to one of its atoms is too low, by up to about half where that atom is much the lighter. The layer is held still too, so the stretch of a heavy atom's bond to one of its light atoms can be several times too low. The layer's copies are spectators, and whatever the equation names is added to them. Every structure has that same count, which stay whole on the slab but are arranged anew, and its energy is taken against the layer alone, as its own search arranged it, which needn't be the lowest way. What is added can squeeze the spectators into the rest of a small cell, which can cost more than on a wide face at this coverage. Only a metal atom that is added, bare or in a complex, may bond to spectators, and not if one of its ligands is their like. Any other bond to one counts as another species, and so as another step. Whether such a layer would form, or last at a process's temperature, isn't tested here.", "the_layer_alone_in_rev-vdW-DF2": {"copies_by_their_bonds": {"C to 1 Al and 1 Sc; H to 1 Sc": 3, "C to 1 Al and 1 Sc; C to 1 Sc; H to 1 Sc": 3, "C to 1 Al and 1 Sc": 3, "C to 1 Al": 2}}, "known_errors": ["Against 9 binding energies of H, O and small molecules on Ru, Rh and Ir, derived from measurements, the mean absolute error was 0.33 eV (29% of the mean size) in rev-vdW-DF2, 0.49 (43%) in r²SCAN+rVV10, 0.33 (29%) in optB88-vdW and 0.29 (25%) in RPBE. In rev-vdW-DF2, all of them were too strong. RPBE's error is mostly that of NH₃ and two alkanes, which it binds too weakly or not at all. In rev-vdW-DF2, 7 differences between them of over 0.2 eV (0.61 on average) were 25% off, and 100% had the right sign. So rev-vdW-DF2 missed our pass mark (0.2 eV and 25%, with differences under 50% off and 85% right in sign). Trends between faces are barely tested. No measured case had a halogen, a precursor or a large ligand, or was on Mo or a compound.", "In all 26 whole reactions that were checked against tabulated enthalpies (of metal halides, carbonyls and RuO₄), all four methods put the way from the gaseous precursor to the film too far uphill, by a mean 1.6 to 1.9 eV a molecule (47% to 57% of the mean size). Their spread doesn't show this error, and how it's shared among the steps is unknown.", "That check is of clean faces. Among spectators only two values were checked, water's binding among O on Ru and CO's barrier to burning among O on Rh (with 0.44 of a layer, against the measured 0.5), and the mean absolute error was 0.18 eV (20% of the mean size) in rev-vdW-DF2, 0.33 (37%) in r²SCAN+rVV10, 0.18 (21%) in optB88-vdW and 0.27 (30%) in RPBE. These are too few for a pass.", "A lower arrangement may exist. A fragment that is no step's reactant has seldom had such a start.", "Of 161 random states and tops on covered faces, a search twice as long from another seed found one lower by over 0.1 eV for 29 (18%), by 1.12 eV at most, and only a higher one for 25. It found one for 1 of the 2 that had none.", "In 14 random cases with no spin in the narrower cells, VASP's r²SCAN+rVV10 gave the saddles' heights over their two ends within 0.008 eV of this program's on average (1.0% of their mean size), and 0.04 eV at worst."], "search": "The learned potential PET-MAD relaxed 56 starts, and then 72 changes to the lowest. The starts brought the free molecule down onto the layer or into a hole in it, or took its poses from the clean face, so a lower form may lie behind a barrier. Another learned potential relaxed the lowest again. DFT relaxed 4 of the proposed structures.", "reaction": "Sc(N(CH3)2)3(g) → Sc(N(CH3)2)3*", "its_energy_eV": {"covered": {"rev-vdW-DF2": -0.95, "r²SCAN+rVV10": -1.03, "optB88-vdW": -1.2, "RPBE": 0.34, "range": "1.54 eV, 175% of their mean size (0.25 eV without RPBE)", "signs": "differ, but only by RPBE's"}, "clean": {"rev-vdW-DF2": -2.76, "r²SCAN+rVV10": -2.94, "optB88-vdW": -2.93, "RPBE": -0.75}}, "rise_from_the_clean_face_eV": {"rev-vdW-DF2": 1.8, "r²SCAN+rVV10": 1.9, "optB88-vdW": 1.73, "RPBE": 1.09, "range": "0.81 eV, 50% of their mean size (0.17 eV without RPBE)", "signs": "agree"}, "entrance": {"about": "A rough estimate of what it costs to get through the layer. PET-MAD pressed the molecule through the layer onto the slab and lifted it off in several ways, and DFT relaxed only the highest point of the lowest one or two, with the height of its centre held and springs that keep its bonds from stretching far, which can raise it. A point whose layer then moved by over 0.8 Å is passed over, so the easiest way in may be lower. It lay 3.2 Å from the slab. That is no saddle, it includes any rearranging of the layer, and the factor has no entropy. In rev-vdW-DF2 it takes 2.4 eV/Å to hold it there, so it's on a steep slope, and the top lies elsewhere. The layer moved by up to 0.3 Å in that relaxation, so a point further in may lie higher.", "above_the_free_molecule_eV": {"r²SCAN+rVV10": 0.98, "optB88-vdW": 1.25, "RPBE": 4.93, "signs": "agree"}, "°C": [200, 300, 400], "log10_Boltzmann_factor": {"rev-vdW-DF2": [-14.3, -11.8, -10.1], "r²SCAN+rVV10": [-10.4, -8.6, -7.3], "optB88-vdW": [-13.3, -11.0, -9.3], "RPBE": [-52.5, -43.4, -36.9], "range": [42.1, 34.8, 29.6], "range_without_RPBE": [3.9, 3.2, 2.8]}}, "in_rev-vdW-DF2": {"bonded": "it lies clear of the slab; Sc to a spectator's C; Sc to a spectator's H", "bonded_on_the_clean_face": "Sc to 3 Al and 3 Sc; N to 1 Sc (×3)", "bonds_to_the_slab_Å": "none, and the nearest contact is 4.58 Å", "own_bonds_Å": {"Sc1–N6": 2.03, "C2–N6": 1.45, "N6–C7": 1.45, "Sc1–N15": 2.03, "C11–N15": 1.45, "N15–C16": 1.45, "Sc1–N24": 2.02, "C20–N24": 1.45, "N24–C25": 1.45}, "bader_charge_e": 0.02, "bader_charges_e": {"Sc1": 1.83, "C2": 0.36, "N6": -1.17, "C7": 0.34, "C11": 0.34, "N15": -1.18, "C16": 0.36, "C20": 0.36, "N24": -1.17, "C25": 0.34}, "work_function_eV": {"the_layer_alone": 3.36, "with_it": 3.63}, "wavenumbers_cm-1": "30 32 42 50 59 62 74 81 90 99 107 116 123 153 156 188 200 220 257 262 265 274 293 301 312 331 340 496 541 545 932 935 948 1047 1049 1052 1063 1063 1066 1110 1111 1112 1144 1149 1151 1225 1226 1227 1384 1389 1390 1404 1406 1411 1413 1414 1417 1424 1427 1428 1443 1445 1446 1458 1460 1461 2794 2805 2808 2815 2825 2833 2839 2846 2848 2854 2858 2858 2912 2924 2947 2979 2982 2982", "to_the_nearest_spectators_Å": ["Sc1–C(l) 2.67", "Sc1–H(l) 2.21", "H26–H(l) 2.27", "H14–H(l) 2.43", "H22–H(l) 2.49"], "structure_Å": "Sc1 0.00 0.00 5.07; C2 -1.02 -2.80 6.13; H3 0.02 -2.89 6.47; H4 -1.21 -3.62 5.40; H5 -1.67 -3.01 7.01; N6 -1.28 -1.50 5.56; C7 -2.64 -1.37 5.11; H8 -3.38 -1.45 5.93; H9 -2.81 -0.40 4.61; H10 -2.91 -2.16 4.36; C11 2.41 -1.65 4.99; H12 1.57 -2.23 4.56; H13 2.80 -2.23 5.85; H14 3.21 -1.64 4.22; N15 1.98 -0.31 5.35; C16 3.09 0.47 5.87; H17 3.54 -0.01 6.77; H18 3.91 0.58 5.13; H19 2.76 1.47 6.16; C20 -1.99 2.42 5.49; H21 -2.00 3.05 6.41; H22 -2.37 3.06 4.66; H23 -2.72 1.61 5.65; N24 -0.67 1.90 5.21; C25 0.29 2.97 5.05; H26 0.01 3.67 4.23; H27 0.40 3.59 5.97; H28 1.29 2.58 4.80; C(l) -0.14 -0.57 2.47; H(l) -0.69 -1.10 3.28; H(l) 0.14 3.96 1.98; H(l) 3.60 -2.41 1.95; H(l) -3.64 3.68 2.62"}, "notes": ["Sc(N(CH3)2)3* is bound differently on the clean face (Sc to 3 Al and 3 Sc; N to 1 Sc (×3)), so the two faces' values are of unlike states."], "run_times": ["a search for a fragment's layers with the learned potential PET-MAD (287 atoms): 15,660 s on 16 vCPUs (Intel Xeon).", "anneals by molecular dynamics, and relaxations with a learned potential, and not DFT (189 atoms): 122 s on one shared H100.", "relaxations with a learned potential, and not DFT, 2 runs (189 to 217 atoms): 2 s each on one shared H100.", "rev-vdW-DF2 relaxation of a slab in our DFT code, 8 runs (189 to 217 atoms): 220 to 958 s each on 16 vCPUs (AMD EPYC, Intel Xeon).", "rev-vdW-DF2 single point on a slab in our DFT code, with a search for lower electronic states, 5 runs (189 to 217 atoms): 50 to 416 s each on 16 vCPUs (AMD EPYC, Intel Xeon).", "a search for a fragment's poses with the learned potential PET-MAD (140 atoms): 2,097 s on 16 vCPUs (AMD EPYC).", "a search for a fragment's poses among spectators with the learned potential PET-MAD (217 atoms): 4,356 s on 16 vCPUs (Intel Xeon).", "r²SCAN+rVV10 single point on a slab in our DFT code, with a search for lower electronic states, 3 runs (189 to 217 atoms): 170 to 439 s each on 16 vCPUs (AMD EPYC, Intel Xeon).", "optB88-vdW single point on a slab in our DFT code, with a search for lower electronic states, 3 runs (189 to 217 atoms): 100 to 209 s each on 16 vCPUs (Intel Xeon).", "RPBE single point on a slab in our DFT code, with a search for lower electronic states, 3 runs (189 to 217 atoms): 38 to 50 s each on 16 vCPUs (AMD EPYC, Intel Xeon).", "rev-vdW-DF2 force constants of an adsorbate by finite differences in our DFT code, 5 runs (217 atoms): 963 to 2,019 s each on 16 vCPUs (AMD EPYC, Intel Xeon).", "rev-vdW-DF2 relaxation with a molecule's height held in our DFT code, with the learned potential PET-MAD choosing the steps, 2 runs (217 atoms): 334 to 996 s each on 16 vCPUs (AMD EPYC, Intel Xeon)."]}